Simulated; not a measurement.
{"material": "amorphous SiO₂/largely crystalline HfO₂ with an oxide layer of 50% Gd and 50% Yb", "family": "dipole layers between amorphous silica and largely crystalline hafnia", "design": {"dopant": "Gd", "codopant": "Yb", "share": 50}, "added_cations_1e14_per_cm2": {"Gd": 3.63, "Yb": 3.63}, "method": "Learned potentials made this structure. NEP89 quenched the two films, and PET-MAD relaxed them, and then, with every mass set to 25 u, melted the middle of the stack at 5000 K, held it at 3200 K for 4.5 ps, cooled it to 1400 K in 9 ps and then to 100 K, and relaxed it. r²SCAN in VASP at 420 eV (PAW, Γ point, dipole correction) then relaxed it for up to 12 steps, towards 0.12 eV/Å. Atoms tagged 0 stayed where the potentials put them, and those tagged 2 moved as one body. A threshold shift is the vacuum step of a blank, which is the same stack with a layer of HfO₂, less this stack's. The learned potential is poor for open 4f shells, so it melted Y in place of Gd, and only the DFT relaxation tells the two apart. There Gd is trivalent, with its 4f electrons held in the core, so their levels are left out of the gap. The learned potential is poor for open 4f shells, so it melted Lu in place of Yb, and only the DFT relaxation tells the two apart. There Yb is trivalent, with its 4f electrons held in the core, so their levels are left out of the gap. Our DFT code has no PAW file of Eu, Gd or Yb with 4f in the core, so VASP calculated these cells. The undoped ones are our DFT code's.", "check_against_measurements": "This method missed its check: for six elements, differences between mean shifts were 0.32 V off, where 0.25 was allowed and predicting no change gives 0.44. That supports a large change's direction, and not its size. The other quantities are unchecked. Measured with Gd alone, in other stacks: about −0.35 V from a cap of unknown dose, though +0.11 V without the gate's silicon overlayer (Caraveo-Frescas et al., Applied Physics Letters, 2012). No measured shift was compared for Yb.", "limits": "There is no silicon channel, gate metal or fixed charge, and the layer was put at the interface by hand. The potentials have no explicit long-range electrostatics. PET-MAD's energies favour large dipoles more than r²SCAN's do, so it probably exaggerates differences between layers. The slab's free faces can set its gap. The melt's height is fixed by an assumed volume for each oxide, which the added thickness mostly repeats.", "note": "This is one small glass. Its step scatters from glass to glass by 0.6 to 1.2 V, depending on the layer, so only the mean of many is a prediction. A state's shares are of its weight inside VASP's PAW spheres, and another division would give other shares.", "zero_of_the_shifts": "The blank only adds HfO₂ to HfO₂, which should shift nothing, yet its vacuum step lies 0.26 ± 0.05 V from that of the stack with no layer, for an unknown cause. So the zero of these shifts is unsure by about that much, and those from the blank were mostly more negative than the measured ones.", "threshold_shift_of_all_cells_V": {"mean": -0.424, "standard_error": 0.083, "cells": 128, "mean_from_the_stack_with_no_layer": -0.159}, "r2SCAN": {"vacuum_step_hafnia_less_silica_eV": -1.318, "slab_gap_eV": 4.186, "highest_filled_state_shares": {"O": 0.88, "Si": 0.0, "Hf": 0.0, "Yb": 0.05, "Gd": 0.06}, "lowest_empty_state_shares": {"O": 0.14, "Si": 0.0, "Hf": 0.86, "Yb": 0.0, "Gd": 0.0}, "threshold_shift_V": -0.681, "largest_force_left_eV_per_angstrom": 0.265, "dopants": {"Gd": {"effective_coordination_number": 4.7, "oxygen_bond_angstrom": 2.228, "share_of_its_oxygens_on_Si": 0.5, "share_of_its_oxygens_on_Hf": 0.44}, "Yb": {"effective_coordination_number": 4.95, "oxygen_bond_angstrom": 2.192, "share_of_its_oxygens_on_Si": 0.37, "share_of_its_oxygens_on_Hf": 0.63}}, "Si_O_Si_bridges": 41, "oxygens_on_one_Si": 13, "O_O_bonds": 0}, "HSE06_on_that_structure": {"slab_gap_eV": 5.304}, "structure_from_the_learned_potentials": {"cell_angstrom": [10.5, 10.5, 29.0], "elements": "O O O O Si O O Si O O O Si O O Si O O Si O O O O O O O O O O Si O Si O Si O O Si O Si O O O O Si O Si O O Si O O Si Si Si O O Si O O O O O Si Si O Si Si O Si Si Si O O O O O O O O O O O Hf Hf O Hf Hf O O O O O O O O O O O O O Hf O Hf O Hf O O O Hf O O O O Hf O O O O O Hf O Hf O Hf Hf Hf Hf Hf Hf Hf Hf O O O Hf Hf O O Hf O O O Hf O Hf O Yb O Yb Yb O O Yb O Gd O O O Gd O O O O Gd Gd", "tags": "10111101010011110011001101001001100010001001010101010111000000010100100111211111222121211122212122222212121112221111221211211111212212222222111211111111111111111111", "positions_angstrom": [[1.366, 9.651, 9.158], [8.316, 8.392, 5.371], [4.389, 5.664, 9.777], [0.682, 0.009, 12.398], [1.014, 1.513, 11.868], [8.354, 2.272, 14.129], [6.318, 6.711, 5.193], [5.952, 2.881, 10.75], [1.421, 1.264, 5.447], [6.376, 10.174, 10.18], [6.534, 1.057, 5.872], [5.37, 5.598, 5.884], [3.786, 9.778, 10.06], [6.854, 6.403, 10.891], [8.384, 7.094, 10.903], [10.058, 2.334, 11.912], [9.181, 1.003, 5.513], [1.27, 0.757, 8.744], [7.887, 9.963, 12.352], [8.837, 0.794, 10.166], [0.269, 9.429, 5.647], [5.67, 9.144, 5.679], [9.228, 7.532, 12.137], [3.134, 7.569, 8.671], [2.613, 5.385, 7.488], [7.664, 3.284, 16.4], [7.86, 4.992, 8.049], [8.038, 2.604, 7.229], [5.752, 5.224, 10.521], [3.978, 0.631, 5.647], [2.709, 4.539, 6.103], [9.277, 6.219, 9.897], [2.564, 8.686, 9.738], [3.137, 3.019, 6.4], [5.168, 0.045, 7.945], [8.206, 8.943, 8.272], [1.286, 1.57, 10.16], [0.126, 0.5, 6.03], [1.202, 4.577, 5.511], [2.591, 0.856, 7.817], [2.074, 2.331, 12.823], [9.595, 8.329, 7.693], [6.825, 8.054, 5.954], [6.306, 3.981, 9.599], [2.78, 1.459, 6.316], [4.956, 1.731, 10.194], [8.992, 4.563, 5.709], [8.455, 3.627, 14.956], [10.44, 6.802, 5.719], [7.381, 2.416, 11.357], [10.389, 5.257, 6.192], [3.349, 7.099, 14.92], [3.793, 6.082, 8.328], [2.614, 8.369, 14.236], [9.27, 3.554, 9.748], [7.84, 10.172, 10.812], [3.939, 5.173, 5.216], [8.042, 10.459, 7.706], [7.034, 8.044, 7.583], [0.086, 0.824, 7.642], [4.993, 6.322, 7.285], [9.786, 8.22, 6.078], [7.77, 4.099, 6.699], [8.278, 8.69, 9.943], [9.235, 4.966, 8.918], [4.989, 0.194, 9.554], [6.305, 4.276, 6.041], [5.329, 0.082, 6.322], [8.924, 2.338, 10.772], [7.97, 1.132, 6.594], [10.423, 5.112, 7.826], [2.059, 7.96, 11.066], [4.383, 5.298, 18.058], [7.031, 6.967, 19.854], [5.65, 7.08, 23.753], [9.734, 7.075, 20.121], [1.743, 3.48, 19.657], [7.22, 9.008, 18.35], [9.945, 2.19, 17.998], [4.591, 8.543, 18.125], [8.413, 1.828, 21.991], [1.693, 8.825, 23.379], [4.279, 0.076, 22.28], [4.832, 0.095, 19.933], [9.526, 3.578, 22.28], [5.805, 5.297, 19.644], [5.691, 5.323, 21.797], [0.044, 0.044, 15.391], [7.067, 1.753, 18.258], [1.799, 5.363, 18.041], [8.092, 7.074, 23.806], [2.84, 0.076, 23.804], [3.164, 5.327, 21.992], [7.726, 4.959, 14.476], [0.399, 7.078, 23.751], [9.719, 3.628, 20.129], [5.65, 3.576, 23.755], [0.442, 8.824, 21.794], [2.84, 3.576, 23.807], [1.692, 5.326, 23.379], [8.091, 0.075, 23.804], [6.945, 8.825, 23.381], [0.199, 7.25, 14.906], [1.693, 1.824, 23.38], [4.95, 7.183, 15.3], [0.441, 5.327, 21.793], [9.872, 0.048, 20.123], [0.586, 8.893, 19.623], [4.487, 7.0, 20.125], [3.163, 1.827, 21.991], [8.415, 8.825, 21.99], [8.412, 5.327, 21.989], [8.39, 7.179, 18.25], [4.465, 3.635, 20.139], [4.591, 0.158, 16.621], [10.086, 8.33, 17.868], [8.091, 3.578, 23.807], [5.691, 1.818, 21.798], [3.129, 7.025, 18.394], [0.44, 1.817, 21.795], [3.012, 3.611, 18.108], [7.467, 7.248, 16.45], [6.943, 1.824, 23.382], [5.859, 8.62, 19.707], [3.407, 0.066, 18.319], [0.475, 5.345, 19.646], [0.62, 1.696, 19.643], [8.387, 3.521, 18.418], [4.278, 3.577, 22.284], [5.749, 2.06, 19.721], [2.84, 7.076, 23.805], [5.691, 8.824, 21.797], [2.097, 9.02, 18.007], [9.529, 0.077, 22.278], [6.943, 5.326, 23.382], [3.163, 8.826, 21.99], [0.4, 3.578, 23.749], [4.278, 7.078, 22.281], [5.651, 0.077, 23.753], [0.399, 0.076, 23.751], [1.751, 7.125, 19.831], [5.987, 1.711, 16.423], [5.075, 3.129, 15.313], [9.529, 7.077, 22.278], [9.661, 5.331, 18.02], [0.925, 8.754, 16.115], [7.034, 3.626, 19.983], [6.359, 5.473, 15.945], [6.04, 8.902, 16.413], [5.308, 4.102, 11.732], [2.956, 5.626, 14.288], [3.33, 3.551, 14.156], [7.092, 5.215, 18.031], [0.583, 1.985, 16.174], [2.258, 3.538, 16.091], [10.048, 3.801, 15.354], [1.929, 0.096, 19.909], [0.799, 5.501, 15.963], [2.565, 7.065, 16.394], [4.538, 2.183, 18.072], [2.024, 1.553, 17.851], [7.002, 0.151, 15.567], [8.689, 0.252, 14.152], [0.852, 8.329, 12.728]]}, "structure_after_r2SCAN": {"cell_angstrom": [10.5, 10.5, 29.0], "elements": "O O O O Si O O Si O O O Si O O Si O O Si O O O O O O O O O O Si O Si O Si O O Si O Si O O O O Si O Si O O Si O O Si Si Si O O Si O O O O O Si Si O Si Si O Si Si Si O O O O O O O O O O O Hf Hf O Hf Hf O O O O O O O O O O O O O Hf O Hf O Hf O O O Hf O O O O Hf O O O O O Hf O Hf O Hf Hf Hf Hf Hf Hf Hf Hf O O O Hf Hf O O Hf O O O Hf O Hf O Yb O Yb Yb O O Yb O Gd O O O Gd O O O O Gd Gd", "tags": "10111101010011110011001101001001100010001001010101010111000000010100100111211111222121211122212122222212121112221111221211211111212212222222111211111111111111111111", "positions_angstrom": [[1.359, 9.659, 9.17], [8.316, 8.392, 5.371], [4.317, 5.664, 9.792], [0.687, 0.048, 12.224], [0.959, 1.569, 11.781], [8.275, 2.259, 14.022], [6.318, 6.711, 5.193], [5.885, 2.872, 10.704], [1.421, 1.264, 5.447], [6.336, 10.183, 10.175], [6.534, 1.057, 5.872], [5.37, 5.598, 5.884], [3.764, 9.755, 10.053], [6.778, 6.392, 10.828], [8.299, 7.071, 10.874], [9.994, 2.355, 11.874], [9.181, 1.003, 5.513], [1.27, 0.757, 8.744], [7.867, 9.945, 12.295], [8.807, 0.795, 10.13], [0.269, 9.429, 5.647], [5.67, 9.144, 5.679], [9.083, 7.516, 12.132], [3.154, 7.594, 8.602], [2.613, 5.385, 7.488], [7.394, 3.502, 16.097], [7.86, 4.992, 8.049], [8.038, 2.604, 7.229], [5.691, 5.21, 10.488], [3.978, 0.631, 5.647], [2.709, 4.539, 6.103], [9.24, 6.223, 9.891], [2.558, 8.659, 9.702], [3.137, 3.019, 6.4], [5.168, 0.045, 7.945], [8.206, 8.943, 8.272], [1.259, 1.652, 10.098], [0.126, 0.5, 6.03], [1.202, 4.577, 5.511], [2.591, 0.856, 7.817], [1.969, 2.423, 12.743], [9.595, 8.329, 7.693], [6.825, 8.054, 5.954], [6.228, 3.973, 9.544], [2.78, 1.459, 6.316], [4.885, 1.723, 10.166], [8.992, 4.563, 5.709], [8.205, 3.73, 14.643], [10.44, 6.802, 5.719], [7.317, 2.407, 11.293], [10.389, 5.257, 6.192], [3.126, 7.252, 14.662], [3.793, 6.082, 8.328], [2.432, 8.593, 14.08], [9.242, 3.551, 9.724], [7.809, 10.172, 10.766], [3.939, 5.173, 5.216], [8.042, 10.459, 7.706], [7.034, 8.044, 7.583], [0.086, 0.824, 7.642], [4.993, 6.322, 7.285], [9.786, 8.22, 6.078], [7.77, 4.099, 6.699], [8.236, 8.685, 9.925], [9.235, 4.966, 8.918], [4.949, 0.183, 9.543], [6.305, 4.276, 6.041], [5.329, 0.082, 6.322], [8.868, 2.339, 10.735], [7.97, 1.132, 6.594], [10.423, 5.112, 7.826], [2.055, 7.861, 10.982], [4.093, 5.49, 17.79], [6.705, 7.161, 19.51], [5.308, 7.275, 23.408], [9.387, 7.267, 19.789], [1.394, 3.672, 19.383], [6.927, 9.19, 18.024], [9.664, 2.42, 17.65], [4.319, 8.69, 17.811], [8.071, 2.024, 21.645], [1.351, 9.02, 23.034], [3.937, 0.272, 21.935], [4.508, 0.291, 19.601], [9.185, 3.774, 21.934], [5.512, 5.494, 19.319], [5.349, 5.518, 21.452], [-0.091, 0.207, 15.208], [6.778, 1.944, 17.957], [1.532, 5.552, 17.819], [7.75, 7.27, 23.46], [2.498, 0.271, 23.458], [2.822, 5.522, 21.646], [7.372, 4.955, 14.025], [0.058, 7.273, 23.406], [9.372, 3.828, 19.798], [5.308, 3.771, 23.409], [0.1, 9.02, 21.449], [2.499, 3.771, 23.462], [1.35, 5.521, 23.034], [7.75, 0.271, 23.458], [6.603, 9.02, 23.035], [-0.033, 7.489, 14.671], [1.351, 2.019, 23.034], [4.729, 7.291, 14.995], [0.099, 5.522, 21.448], [9.539, 0.245, 19.785], [0.27, 9.082, 19.305], [4.173, 7.203, 19.821], [2.822, 2.023, 21.645], [8.073, 9.021, 21.645], [8.07, 5.522, 21.644], [8.096, 7.381, 17.929], [4.124, 3.816, 19.806], [4.258, 0.342, 16.357], [9.824, 8.496, 17.547], [7.749, 3.773, 23.462], [5.349, 2.013, 21.452], [2.841, 7.205, 18.151], [0.098, 2.013, 21.45], [2.723, 3.818, 17.882], [7.215, 7.42, 16.115], [6.601, 2.02, 23.036], [5.564, 8.81, 19.382], [3.089, 0.277, 18.036], [0.157, 5.542, 19.339], [0.293, 1.891, 19.308], [8.084, 3.715, 18.108], [3.936, 3.773, 21.938], [5.444, 2.264, 19.404], [2.499, 7.271, 23.459], [5.35, 9.019, 21.452], [1.85, 9.181, 17.765], [9.187, 0.272, 21.933], [6.602, 5.521, 23.036], [2.822, 9.021, 21.645], [0.058, 3.773, 23.404], [3.937, 7.273, 21.935], [5.309, 0.272, 23.408], [0.058, 0.272, 23.406], [1.409, 7.322, 19.547], [5.672, 1.883, 16.18], [4.867, 3.348, 15.064], [9.187, 7.272, 21.933], [9.382, 5.525, 17.693], [0.8, 8.947, 15.846], [6.7, 3.824, 19.656], [6.155, 5.605, 15.61], [5.703, 9.028, 16.127], [5.245, 4.091, 11.69], [2.692, 5.848, 13.94], [3.133, 3.78, 13.942], [6.82, 5.408, 17.723], [0.344, 2.229, 15.796], [2.049, 3.79, 15.842], [9.768, 4.07, 15.022], [1.589, 0.298, 19.592], [0.482, 5.72, 15.766], [2.366, 7.193, 16.144], [4.262, 2.395, 17.755], [1.748, 1.79, 17.583], [6.638, 0.308, 15.366], [8.458, 0.193, 14.18], [0.704, 8.388, 12.538]]}, "run_times": ["melt and quench of 2 cells with the learned potential PET-MAD, 64 runs (164 atoms): 2,868 to 4,470 s each on 4 vCPUs (AMD EPYC, Intel Xeon).", "r²SCAN relaxation in VASP, 128 runs (164 atoms): 917 to 5,126 s each on 16 vCPUs (AMD EPYC, Intel Xeon).", "HSE06 single point in VASP, 4 runs (164 atoms): 1,371 to 2,022 s each on 16 vCPUs (AMD EPYC, Intel Xeon)."]}